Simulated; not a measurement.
{"property": "XPS core-level shifts at a defect", "host": "wurtzite GaN", "formula": "GaN", "space_group": "P6_3mc", "defect": "Be on a site of Ga next to an interstitial F", "symbol": "Be_Ga–F_i(0)", "charge": 0, "series": ["Core-level shifts of Be in wurtzite GaN", "Core-level shifts of F in wurtzite GaN", "Core-level shifts of the host's atoms around a guest on a site of Ga next to an interstitial F in wurtzite GaN"], "method": "Every value is calculated by DFT, and not measured, in the plane-wave PAW program VASP 6.6.1. The cell has 156 sites, on a lattice from r²SCAN in our DFT code, with one mean-value k-point, a cutoff of 410 eV, a finer grid for the density than usual and the PAW files Be_GW, F, Ga_d_GW and N. The start is the lowest state of this charge in an earlier search of many sites, shapes and spins, in r²SCAN and HSE06. Its relaxation is in the meta-GGA r²SCAN, as a closed shell. That state's bonds, charges and core levels are used to choose at most three atoms, within 5.5 Å of the defect. On that structure, r²SCAN, the screened hybrid HSE06 and the GGA PBEsol give each one's binding energy as the difference of two total energies (ΔSCF), without and with a whole core hole. Its electron leaves the cell, the valence electrons relax, and the atoms and the other core electrons are held. The hole has no spin, and there is no spin–orbit coupling. Such an energy holds a constant of the PAW file, so only its shift is given, from a reference in the same supercell. Our own code aligns each cell with the perfect one by its far atoms' core levels, and takes out the potential of a charged defect's images, as Kumagai and Oba's point charges (Phys. Rev. B 89, 195205) in the crystal's calculated static permittivity. Bader charges are from critic2, with the smooth valence density summed in the whole density's basins, so they can differ from all-electron ones. The warm-ups start from neutral atoms' density, which in a charged cell draws a harmless warning from VASP's mixer (BRMIX).", "definitions": "A positive shift is to a higher binding energy. It's that between two peaks of one sample, with one Fermi level, in the limit of few defects. A defect that moves the Fermi level also moves all the peaks together, which isn't counted. A charged defect's own potential is counted, with no screening by free carriers or by a nearby defect of the other sign. The initial-state part is from the Kohn–Sham core level in the ground state, and the screening part is the rest, which is negative where the electrons screen the hole better than at the reference. The final state is the one that an SCF with a closed shell reached, and there are no satellites, widths or intensities. Few atoms lie beside a dilute defect, so a shift doesn't show that its peak could be seen. A small v is a vacancy.", "lab_check": "This method missed its lab check, whose mark was a mean miss of 25%. On 36 shifts of a host's atom with one or two known bonds changed, r²SCAN's mean miss was 0.63 eV, or 56% of the measured shifts' mean size (59% in HSE06 and 52% in PBEsol). Of the 34 that were measured at 0.3 eV or more, it gave 33 the right sign and 1 almost no shift, but it gave the smaller shift of Si–H in silicon the wrong sign. All are lines of O, C, Si, Ge or As, so no metal's line was checked, and none was measured at a lone defect in a bulk crystal. They are of the same bond at a surface, at an interface or in a film, where its strain, screening and charge differ. Our shift was too large in 13 of the 14 where our defect was charged (mostly O–H), and too small in 15 of the 22 where it was neutral. On 6 shifts between two forms of a guest, mostly in heavily doped or implanted samples, r²SCAN's mean miss was 2.55 eV (89%), with every sign right. Most of that miss is from two shifts in SiO₂ between forms of opposite charge, which it made about 2.5 times too large.", "known_error": "In our tests in r²SCAN, a cell about twice as large moved 35 shifts at 16 charged defects by a mean 0.02 eV (1.5% of their mean size) and at most 0.08, and 12 shifts at 6 neutral ones by a mean 0.04 eV (6%) and at most 0.15, at a deep defect in silicon. A cutoff of 600 eV with harder PAW files for the light elements moved 20 shifts by a mean 0.01 eV (0.7%). Like atoms' core levels in the perfect cells differ by up to 0.04 eV, and mostly by under 0.01, so a shift of under 0.1 eV means little. Searching 61 defects again, with three times the random moves, found a lower state at 7 of their 183 stable charges (4%).", "notes": ["For Be 1s, r²SCAN's initial-state shifts are rough, and so are its screening parts. The whole shifts aren't affected."], "lines": [{"line": "Be 1s", "atom": "Be1", "which": "the defect's own Be", "neighbours_in_r²SCAN": "1 F at 1.62 Å and 3 N at 1.72 to 1.79 Å", "Bader_charge_in_r²SCAN_e": 1.71, "against": "the line of Be_Ga(-1) in the same crystal", "shift_eV": {"r²SCAN": 0.83, "HSE06": 0.83, "PBEsol": 0.81}, "agreement_between_methods": "The three methods agree on the sign. They span 0.02 eV, or 2% of their mean size.", "alignment_and_images_included_in_r²SCAN_eV": 0.37, "reference_sites_in_r²SCAN": [{"neighbours": "4 N at 1.82 to 1.83 Å", "Bader_charge_e": 1.71}]}, {"line": "F 1s", "atom": "F2", "which": "the defect's own F", "neighbours_in_r²SCAN": "1 N at 1.54 Å and 1 Be at 1.62 Å", "Bader_charge_in_r²SCAN_e": -0.58, "against": "the line of F_N(+2) in the same crystal", "shift_eV": {"r²SCAN": -0.68, "HSE06": -0.55, "PBEsol": -0.58}, "agreement_between_methods": "The three methods agree on the sign. They span 0.13 eV, or 22% of their mean size.", "parts_in_r²SCAN_eV": {"initial_state": -0.45, "screening": -0.23}, "alignment_and_images_included_in_r²SCAN_eV": -0.68, "reference_sites_in_r²SCAN": [{"neighbours": "4 Ga at 2.19 to 2.28 Å", "Bader_charge_e": -0.83}]}, {"line": "N 1s", "atom": "N3", "which": "the N whose bonds the defect changes most, or one of several such, which is on or near a site of its own, 1.5 Å from the nearest part of the defect", "neighbours_in_r²SCAN": "1 F at 1.54 Å and 3 Ga at 1.94 to 2.00 Å", "Bader_charge_in_r²SCAN_e": -0.82, "against": "the line of N in the perfect crystal", "note": "With the hole the far atoms feel only part of the charge that they do of a hole in the perfect crystal (65% in r²SCAN and 64% in PBEsol). So some charge may have fallen towards that hole, or another final state may lie close by, and this shift is less sure.", "shift_eV": {"r²SCAN": 1.89, "HSE06": 2.35, "PBEsol": 1.65}, "agreement_between_methods": "The three methods agree on the sign. They span 0.70 eV, or 36% of their mean size.", "parts_in_r²SCAN_eV": {"initial_state": 2.17, "screening": -0.28}, "alignment_and_images_included_in_r²SCAN_eV": -0.02, "reference_sites_in_r²SCAN": [{"neighbours": "4 Ga at 1.95 Å", "Bader_charge_e": -1.61}]}], "structure_in_r²SCAN": {"shape": "One Be lies 0.49 Å from a 4-fold site of Ga, with 1 F at 1.62 Å and 3 N at 1.72 to 1.79 Å. One F lies between the sites, with 1 N at 1.54 Å and 1 Be at 1.62 Å. Those two atoms are 1.62 Å apart.", "largest_force_eV_per_Å": 0.03, "triplet_above_the_closed_shell_at_this_structure_and_k_point_eV": 3.05, "nearest_and_most_shifted_atoms": {"columns": "atom, x, y and z (Å from the defect's middle), Bader charge (e), and initial-state shift (eV; Be 1s, F 1s, Ga 2p and N 1s) from its own site in the perfect crystal, or for one of the defect's own atoms from its reference", "rows": ["Be1 0.488 -0.549 0.345 +1.71 +0.61", "F2 -0.488 0.549 -0.345 -0.58 -0.45", "N3 -1.968 0.847 -0.630 -0.82 +2.17", "N4 0.155 -2.072 -0.388 -1.77 -0.40", "N5 0.164 -0.371 2.040 -1.76 -0.43", "N6 1.758 0.487 -0.384 -1.70 -0.56", "Ga7 -1.596 2.619 0.189 +1.64 +0.25", "Ga8 -1.586 0.639 -2.585 +1.64 +0.26", "Ga9 1.709 -3.085 0.182 +1.60 -0.10", "N10 0.077 3.331 -0.464 -1.60 +0.12", "Ga11 1.673 2.351 0.182 +1.62 -0.04", "N12 0.055 -0.287 -3.028 -1.59 +0.10", "Ga13 3.355 -0.353 0.194 +1.61 -0.23", "Ga14 1.699 0.572 2.750 +1.61 -0.12", "Ga15 0.115 -2.162 2.761 +1.61 -0.14", "Ga16 -3.220 -0.373 0.214 +1.61 +0.24"]}, "references": {"Be_Ga(-1)": "One Be lies on a 4-fold site of Ga, with 4 N at 1.82 to 1.83 Å.", "F_N(+2)": "One F lies on a 4-fold site of N, with 4 Ga at 2.19 to 2.28 Å."}, "primitive_cell_Å": ["3.1839 0.0000 0.0000", "-1.5920 2.7574 0.0000", "0.0000 0.0000 5.1846"], "supercell_matrix": [[3, -1, 1], [-2, -3, 2], [1, -2, -2]], "nearest_image_Å": 12.6}, "run_times": ["r²SCAN relaxation in VASP, with core levels and a triplet's single point, 3 runs (156 to 157 atoms): 1,068 to 1,730 s each on 16 vCPUs (AMD EPYC).", "r²SCAN relaxation of the perfect cell in VASP, with core levels (156 atoms): 701 s on 16 vCPUs (AMD EPYC).", "r²SCAN single point in VASP, and its Bader charges in critic2, 4 runs (156 to 157 atoms): 439 to 791 s each on 16 vCPUs (AMD EPYC).", "r²SCAN single points without a core hole and with each, in VASP, from a semilocal warm-up, 4 runs (156 to 157 atoms): 855 to 4,131 s each on 16 vCPUs (AMD EPYC, Intel Xeon).", "HSE06 single point without a core hole, in VASP, from a semilocal warm-up, 4 runs (156 to 157 atoms): 2,185 to 3,532 s each on 16 vCPUs (AMD EPYC, Intel Xeon).", "HSE06 single point with a core hole, in VASP, from a semilocal warm-up, 6 runs (156 to 157 atoms): 1,786 to 4,526 s each on 16 vCPUs (AMD EPYC, Intel Xeon).", "PBEsol single points without a core hole and with each, in VASP, from a semilocal warm-up, 4 runs (156 to 157 atoms): 486 to 1,169 s each on 16 vCPUs (AMD EPYC, Intel Xeon).", "PBEsol single point without a core hole, in VASP, from a semilocal warm-up (156 atoms): 181 s on 16 vCPUs (Intel Xeon)."]}